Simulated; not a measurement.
{"formula": "InBO3", "space_group": "R-3c", "property": "point defect", "of": {"defect": "N on O's site"}, "method": {"name": "r²SCAN supercell at one k-point, searched from several starting structures in PBEsol, corrected for its size, and set against HSE06's band edges", "program": "VASP 6.6.1, with our DFT code for the band edges and the permittivity, our DFT code for the search for higher spins, and pydefect 0.10.1 for the correction", "known_error": "Twenty-four acceptors' levels were 0.26 eV from measured ones on average, and mostly too deep; formation energies were 0.5 eV off for Schottky and Frenkel pairs, nearly all in halides, and a like calculation of neutral oxygen vacancies was 0.8 eV off."}, "notes": ["Charges from +1 to −1 were calculated, in a supercell of 80 atoms whose images lie 9.7 Å apart. There, at one mean-value k-point, away from Γ, VASP relaxed seven defect structures with PBEsol, and then, with r²SCAN, the best at each charge that the defect held. A relaxation stops, often at its first step in the second functional, once it is predicted to gain under 4 meV more in the first or 8 meV in the second, and that gain is counted. One that runs out of steps may have up to 50 meV left. The size correction (after Kumagai and Oba) uses a static permittivity of 9.3 to 9.5 by axis.", "N₂ and O₂ are taken as no richer than at 1000 K and 1 bar, and all else is at 0 K.", "The remaining notes are on the crystal's structure and ground state.", "The gap in r²SCAN is typically 20 to 30% too narrow, by our tests."], "structure": {"cell": {"a": 4.841, "c": 15.511}, "sites": [["In", "6b", 0, 0, 0], ["B", "6a", 0, 0, 0.25], ["O", "18e", 0.2844, 0, 0.25]], "relaxed_in": "r²SCAN", "starting_structure": "a measured one from the Crystallography Open Database"}, "values": {"host_band_gap_eV": 4.7, "stable_charges": null, "transition_levels": [{"charges": "+1/0", "above_valence_band_eV": null, "below_conduction_band_eV": null}, {"charges": "0/-1", "above_valence_band_eV": 2.85, "below_conduction_band_eV": 1.85}], "formation_energy_with_fermi_level_at_valence_band_top_eV": {"+1": null, "0": 2.39, "-1": 5.25}, "formation_energy_with_fermi_level_in_mid_gap_eV": 2.39, "growth_for_these_energies": {"favours_the_defect": "most", "chemical_potentials_from_elements_at_0_K_eV": {"N": -1.03, "O": -3.24}, "in_equilibrium_with": ["elemental In", "N₂ gas at 1000 K and 1 bar", "solid BN from the Materials Project"]}, "unpaired_electrons": {"+1": null, "0": 1, "-1": 0}, "capture_of_a_carrier": {"charge_before": -1, "captures": "hole", "zero_phonon_line_eV": 2.85, "relaxation_energy_eV": null, "mean_phonon_energy_meV": null, "huang_rhys_factor": null, "classical_barrier_to_nonradiative_capture_eV": null, "emission_peak_if_radiative_eV": null, "emission_width_at_300_K_eV": null}}, "ground_state": {"method": "r²SCAN", "program": "our DFT code", "energy_above_hull_meV_per_atom": 0, "magnetic_order": "none"}, "notes_on_the_results": {"notes": ["Aligned by the mean electrostatic potential, HSE06's valence-band top lies 0.83 eV below r²SCAN's, and its conduction-band bottom 0.26 eV above r²SCAN's, whose gap is 3.61 eV with the supercell's settings. Unless it is said below, a deep level stays put while those edges move, so its depth changes by that edge's shift.", "At a charge of −1, it has 1 B at 1.39 Å and 2 In at 2.07 Å, where O had 1 B at 1.38 Å and 2 In at 2.17 Å. At a charge of 0, with one unpaired electron and 76% of the atoms' spin on one N, it has 1 B at 1.45 Å and 2 In at 2.18 Å, where O had 1 B at 1.38 Å and 2 In at 2.17 Å. At a charge of +1, with two unpaired electrons and 59% of the atoms' spin on one N, it has 1 B at 1.47 Å and 2 In at 2.28 Å, where O had 1 B at 1.38 Å and 2 In at 2.17 Å.", "Where a closed shell's last filled and first empty orbitals lay close in energy and were at least partly localised, our DFT code relaxed it in r²SCAN both without spin and as a triplet. For the charge of +1, where they lay 0.20 eV apart, the triplet was then relaxed in VASP too, and there it lies 0.50 eV lower than the closed shell, and so takes its place. No state with opposed spins and no net moment was sought.", "At a charge of −1 the defect can capture a hole from the valence-band top, which frees 2.85 eV. The energy that the atoms then give to phonons is too sensitive to the small forces that were left on the initial structure, so it isn't given, and nor is what follows from it. Any error in HSE06's gap passes into these energies. The hole is taken from its band's edge, though by this method it first traps itself in this crystal, by 0.49 eV, which would lower the zero-phonon line by as much.", "This method gives each carrier all of its band edge's move from r²SCAN to HSE06, or none of it, though a carrier may really take a part. Carriers that several atoms near the defect share are given none, which may leave the calculated state too low at a charge of +1. So the energy at a charge of +1 turns on that, and isn't settled. That leaves the list of stable charges and the level (+1/0) unsettled.", "Each charge's spin was chosen in PBEsol, unless a triplet was run as above, and at a k-point that splits degenerate levels, so a higher one may be the true one. Only the nearest neighbours are listed, so longer bonds may be left out. HSE06 often makes so wide a gap too narrow, by a few tenths of an eV or, in the widest, by over 2 eV, so levels may lie further from one edge or both than is given, and one just inside the true gap may be missed. The edges' error also passes into the formation energies of charged states, and of those with a shallow or localised carrier.", "With two or more holes, this defect may have a lower structure than the search found, since the atoms around it can then bond or move in more ways than were tried. So the values that this is likeliest to change aren't given, and the others are for the structures that were found."]}, "run_times": {"this_property": ["Our DFT code, r²SCAN single point (10 atoms, 108 k-points): 4 s on 4 vCPUs (AMD EPYC 9R45).", "Our DFT code, HSE06 single point (10 atoms, 4×4×4 k-mesh): 5 s on 16 vCPUs (AMD EPYC).", "Our DFT code, r²SCAN single point with band energies (10 atoms, 196 k-points, bands at 4 k-points): 6 s on 4 vCPUs (Intel Xeon 6975P-C).", "Our DFT code, r²SCAN DFPT Γ-point phonons, permittivity and Born charges with their ground state (10 atoms, 108 k-points, further k-points of its own for the field's response): 21 s on 4 vCPUs (Intel Xeon 6975P-C).", "pydefect, finite-size charge corrections, 9 runs: 2 to 4 s each on 4 vCPUs, summing to 24 s.", "Our DFT code, r²SCAN relaxation of a supercell's atoms, to compare its spins, 2 runs (80 atoms, 1 k-point): 79 s (2 steps) and 4.6 min (spin-polarised, 4 steps) on 4 vCPUs (Intel Xeon).", "Its runs, timed or not, include those on the perfect crystal, and any on an element, but not those behind its hull of competing phases."]}}